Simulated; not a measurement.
{"formula": "Ti6FeP2", "space_group": "P-62m", "property": "magnetocrystalline anisotropy and orbital moments", "method": {"name": "r²SCAN with spin–orbit coupling, in the projected form, by second variation, summed by tetrahedra, without the spins' canting", "program": "dft", "known_error": "On 20 ferromagnetic metals in our tests, given their measured structures and orders, it had the measured easy direction for 16 and the anisotropy constant within a factor of two for 10, but another order can reverse its sign. r²SCAN has no unique form for spins that can tilt. On 60 random magnets with small cells, in the DFT code but with smearing, older PAW data and coarser k-meshes, the spin–orbit part in its multicollinear form, which we trust less, differed from the projected form's by a median of 21%, and had the other sign for 6."}, "notes": ["The anisotropy is for 0 K, and includes the dipolar energy. We haven't tested the orbital moments against measurements.", "The remaining notes are on the crystal's structure and ground state.", "r²SCAN puts the magnetic metals Cr, Fe and Co too low in energy beside many of their compounds, so one that has been made can seem unstable, most of all where that element is among its competing phases.", "r²SCAN can give a metal moments that are too large, or that the real one lacks, and can choose the wrong order."], "caution": "The crystal's structure or ground state is in some doubt; see the notes after the results.", "structure": {"cell": {"a": 6.826, "c": 3.277}, "sites": [["Ti", "3f", 0.4147, 0, 0], ["Ti", "3g", 0.7467, 0, 0.5], ["Fe", "1a", 0, 0, 0], ["P", "2d", "1/3", "2/3", 0.5]], "relaxed_in": "r²SCAN", "starting_structure": "a calculated one from the Alexandria database"}, "values": {"anisotropy_constant_MJ_per_m3": 0.047, "anisotropy_energy_meV_per_magnetic_atom": 0.0097, "easy_axis": "b", "hard_axis": "c", "direction_is_clear_of_the_k_point_error": true, "orbital_moments_μB": {"spins along b": {"Ti1": -0.006, "Fe": 0.008}, "spins along [210]": {"Ti1": -0.005, "Fe": 0.008}}}, "ground_state": {"method": "r²SCAN", "program": "dft", "energy_above_hull_meV_per_atom": 84, "magnetic_order": "antiferromagnetic", "kind_of_order_is_decided_in_this_method": false}, "notes_on_the_results": {"notes": ["In the calculated order, spins are parallel out to 2.83 Å, and opposed in all of the Fe–Fe pairs at 3.28 Å and in all of the Ti1–Ti1 pairs at 3.28 Å. An element's sites are numbered as they come in the structure. The real crystal's pattern can be another.", "Spin–orbit coupling is added to the collinear state by second variation. In r²SCAN the spin moments within atomic spheres are Ti1 ±0.40 and ±0.33; Fe ±0.61 μB. The magnetic atoms are taken to be those of Ti1 and Fe.", "The easiest direction is b. Spins along [210] cost 0.0097 meV per magnetic atom more, and along c, the hardest, 0.0152. The barrier between the first two is K = 0.047 MJ/m³, to within about 0.007 from the k-points and how they are summed. The order has less symmetry than the crystal, and this is for the domain whose spins are reversed by the shortest step along [110] and kept by that along b.", "In meV per magnetic atom, the energy along [210] less that along b is made of +0.0065 from spin–orbit coupling in second variation with smearing, +0.0029 from removing the smearing and +0.0003 from the dipolar fields between the atoms (without a sample's shape). Half the change in each element's spin–orbit energy is Ti +0.0022, Fe +0.0043, P −0.0001. That splits what two elements cause together equally between them, and would add up to the first part if second order were exact.", "Orbital moments are means over a site's atoms, projected on orthogonalised (Löwdin) atomic orbitals, in second variation, and positive where parallel to the atom's spin.", "The dipolar part is summed over the spin density of the run without spin–orbit coupling. It leaves out each atom's field on itself, taking an atom to be all the points that lie nearest to it.", "In its projected form, r²SCAN sees the spin density only along the direction that is being tested, so a tilt of the spins away from that direction has no exchange field. Symmetry lets the spins cant when they lie along some of these directions. The projected form leaves out the energy of that canting, which can exceed the whole anisotropy, and reverse its sign.", "By the DFT code's own check, the state without spin–orbit coupling may be unstable. No lower one was sought, and it could have another anisotropy.", "The finest k-mesh has 1,536 points. The directions' energies are summed on it by tetrahedra, which have no smearing but converge more slowly with the k-mesh. The density, the spin and orbital moments and the elements' shares have a Gaussian smearing of 0.1 eV. The PAW data and the cutoff, of 561 eV, are the defaults of the DFT code.", "The remaining notes are on the crystal's structure and ground state.", "The magnetic order is undecided, since the lowest states are too close to rank with confidence."]}, "run_times": {"this_property": ["r²SCAN single point (18 atoms, 192 k-points, spin-polarised): 88 s on 8 vCPUs (Intel Xeon).", "NumPy and SciPy, dipolar sum over the spin density: 9 s on 8 vCPUs (Intel Xeon).", "r²SCAN single point with force-theorem magnetic anisotropy, continued from the converged state, 2 runs (18 atoms, 192 k-points, spin-polarised): 5.7 min and 12 min (1,536-point k-mesh for the non-self-consistent bands) on 8 vCPUs (Intel Xeon).", "Together these used 2.6 vCPU-hours."]}}